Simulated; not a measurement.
{"formula": "V4InAl", "space_group": "P4/mmm", "property": "orbital make-up of the electronic states", "method": {"name": "r²SCAN, with Löwdin's projections of the states", "program": "our DFT code", "known_error": "In our tests on 61 crystals, our DFT code and VASP agreed within 0.05 eV on a centre and 1 point on a share nine times in ten, but another choice of orbitals often changes a share by 10 to 60% of itself, and typically moves a centre by 0.1 eV, or by 0.3 for an early metal's d and 0.7 for a metal's p."}, "notes": ["Our DFT code projects the states on free atoms' orbitals, made orthogonal by Löwdin's method, and our own script averages over energy, so counts and shares are approximate.", "A shell's centre is the mean energy of the middle 80% of its filled states, over all its element's atoms, and its marks are the means around their 10% and 90% points. Its count includes its share of the bonds, so a formally empty shell has one too.", "Energies are from the Fermi level, and states are counted down to −17 eV. A shell may have gaps between its marks, so its centre is a mean and needn't be a level. Weight in a distant band can pull a mark far out, and the centre too.", "Densities of states are of both spins, and are converged to about 5%, except beside narrow peaks and in dips. Those at the Fermi level are averaged over about 0.1 eV, so beside a steep edge they take in its tail.", "The rest of the states lies in shells that aren't named, such as most elements' outer s, or in no orbital, as between the atoms. Most metals' empty p shells aren't projected on, so their neighbours' counts and shares take in part of that weight.", "These states are calculated without spin–orbit coupling, which would split In 5p.", "The remaining notes are on the crystal's structure and ground state.", "r²SCAN can give a metal moments that are too large, or that the real one lacks, and can choose the wrong order."], "structure": {"cell": {"a": 3.183, "c": 9.036}, "sites": [["V", "2g", 0, 0, 0.3304], ["V", "2h", 0.5, 0.5, 0.1986], ["In", "1a", 0, 0, 0], ["Al", "1d", 0.5, 0.5, 0.5]], "relaxed_in": "r²SCAN", "starting_structure": "a calculated one from the Open Quantum Materials Database"}, "values": {"filled_shells": {"V 3d": {"electrons_per_atom": 4.0, "centre_eV": -1.22, "lower_mark_eV": -3.0, "upper_mark_eV": -0.3}, "In 5s": {"electrons_per_atom": 1.1, "centre_eV": -6.12, "lower_mark_eV": -8.5, "upper_mark_eV": -2.8}, "In 5p": {"electrons_per_atom": 2.5, "centre_eV": -2.86, "lower_mark_eV": -6.5, "upper_mark_eV": -0.7}, "Al 3p": {"electrons_per_atom": 2.5, "centre_eV": -2.72, "lower_mark_eV": -5.7, "upper_mark_eV": -0.7}}, "states_at_the_fermi_level_per_eV_per_atom": 1.1, "mean_states_per_eV_per_atom_in_ranges_from_the_fermi_level": {"−1.5 to 0 eV": 1.41, "−0.3 to 0 eV": 1.17, "0 to 0.3 eV": 0.87, "0 to 1.5 eV": 0.6}, "shares_at_the_fermi_level_percent": {"V 3d": 89, "In 5p": 3, "Al 3p": 3, "In 5s": 1, "the rest": 5}, "states_at_the_fermi_level_per_eV_per_atom_of_its_element": {"V 3d": 1.46, "In 5s": 0.047, "In 5p": 0.2, "Al 3p": 0.17}}, "ground_state": {"method": "r²SCAN", "program": "our DFT code", "energy_above_hull_meV_per_atom": 86, "magnetic_order": "antiferromagnetic"}, "notes_on_the_results": {"notes": ["Within 1.5 eV of the Fermi level the density of states, per eV and atom and averaged over about 0.1 eV, is highest (1.97) at −0.65 eV. It stays above half of that from −1.53 to +0.08 eV, which reaches beyond those 1.5 eV. Within 1.5 eV of the Fermi level it is lowest (0.064) at +0.60 eV."]}, "run_times": {"this_property": ["Our DFT code, r²SCAN single point with density of states (6 atoms, 484 k-points, 3,528-point k-mesh for the density of states, spin-polarised): 42 s on 16 vCPUs (AMD EPYC)."]}}